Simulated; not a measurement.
{"formula": "Sr2Rh5B4", "space_group": "Fmmm", "property": "surface energy and work function", "of": {"face": "(0 1 0)", "termination": "half a plane of Sr2Rh, with 2 B at 1.66 Å beneath it as cut"}, "method": {"name": "r²SCAN on a slab", "program": "dft", "known_error": "In our r²SCAN tests, work functions were 0.2 eV too low on average and up to 0.7 (37 faces of 16 crystals), and five elements' mean surface energies within 21% of measurement; compounds' are untested."}, "notes": ["The surface stress is rough: in our test on one face of a metal, it went from 0.8 to 1.9 N/m with the mesh and the thickness.", "The cut leaves half of one plane on each side, and a face that ends in a whole plane can have very different values.", "The slab is bare and stoichiometric. A learned potential (PET-OMat) chose its cut and starting positions, from which r²SCAN relaxed it. A reconstruction may have been missed, and no other thickness was tried."], "structure": {"cell": {"a": 5.54, "b": 10.062, "c": 11.257}, "sites": [["Sr", "8i", 0, 0, 0.3562], ["Rh", "4a", 0, 0, 0], ["Rh", "8e", 0.25, 0.25, 0], ["Rh", "8f", 0.25, 0.25, 0.25], ["B", "16m", 0, 0.1649, 0.1281]], "relaxed_in": "r²SCAN", "starting_structure": "a calculated one from the Materials Project", "slab": {"atoms": 66, "thickness_A": 15.1, "surface_cell": {"a": 6.27, "b": 10.04, "gamma": 82.1}}}, "values": {"surface_energy_J_per_m2": 1.38, "work_function_eV": 2.37, "tensile_surface_stress_averaged_over_directions_N_per_m": 0.8, "outer_atoms_move_out_from_slab_middle_A": {"Sr": -0.16, "Rh": -0.19}}, "ground_state": {"method": "r²SCAN", "program": "dft", "energy_above_hull_meV_per_atom": 1, "magnetic_order": "none"}, "notes_on_the_results": {"notes": ["The cut breaks 32.1 Sr–Rh (3.11 to 3.30 Å), 19.2 Sr–B (3.06 to 3.23 Å), 6.4 Rh–B (2.20 Å), 6.4 Rh–Rh (2.87 Å) and 6.4 Sr–Sr (3.24 to 3.66 Å) bonds per nm², besides 6.4 Sr–B (3.38 Å) contacts, for the two new faces together."]}, "run_times": {"this_property": ["The learned potential PET-OMat, first guess at the structure, which DFT may not use (11 atoms): 10 s on 4 vCPUs (AMD EPYC).", "The learned potential PET-OMat, screening and relaxations of candidate slabs, 3 runs (at most 112 atoms): from 33 s (1 face) to 4.4 min (14 faces) on 16 vCPUs (Intel Xeon), summing to 5.8 min.", "r²SCAN relaxation in a fixed cell, 5 runs (cell with vacuum): from 21 s (22 atoms, 49 k-points, 5 steps) to 2.1 min (66 atoms, 24 k-points, 6 steps) on 16 vCPUs (AMD EPYC), summing to 6.5 min.", "r²SCAN single point, 10 runs: from 16 s (11 atoms, 1,200 k-points) to 2.8 min (66 atoms, 54 k-points, cell with vacuum) on 16 vCPUs (AMD EPYC), summing to 13 min.", "Together these used 6.8 vCPU-hours.", "These runs were for 5 cuts of its faces together."]}}